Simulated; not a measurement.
{"formula": "MgPd5P", "space_group": "P4/mmm", "property": "orbital make-up of the electronic states", "method": {"name": "r²SCAN, with Löwdin's projections of the states", "program": "our DFT code", "known_error": "In our tests on 61 crystals, our DFT code and VASP agreed within 0.05 eV on a centre and 1 point on a share nine times in ten, but another choice of orbitals often changes a share by 10 to 60% of itself, and typically moves a centre by 0.1 eV, or by 0.3 for an early metal's d and 0.7 for a metal's p."}, "notes": ["Our DFT code projects the states on free atoms' orbitals, made orthogonal by Löwdin's method, and our own script averages over energy, so counts and shares are approximate.", "A shell's centre is the mean energy of the middle 80% of its filled states, over all its element's atoms, and its marks are the means around their 10% and 90% points. Its count includes its share of the bonds, so a formally empty shell has one too.", "Energies are from the Fermi level, and states are counted down to −12 eV, or −17 for P 3p. A shell may have gaps between its marks, so its centre is a mean and needn't be a level. Weight in a distant band can pull a mark far out, and the centre too.", "Densities of states are of both spins, and are converged to about 5%, except beside narrow peaks and in dips. Those at the Fermi level are averaged over about 0.1 eV, so beside a steep edge they take in its tail."], "caution": "Some of these results are doubtful; see the notes after them.", "values": {"filled_shells": {"Pd 4d": {"electrons_per_atom": 9.3, "centre_eV": -2.82, "lower_mark_eV": -4.9, "upper_mark_eV": -1.1}, "P 3p": {"electrons_per_atom": 3.5, "centre_eV": -5.14, "lower_mark_eV": -6.6, "upper_mark_eV": -0.9}}, "states_at_the_fermi_level_per_eV_per_atom": 0.26, "mean_states_per_eV_per_atom_in_ranges_from_the_fermi_level": {"−1.5 to 0 eV": 0.96, "−0.3 to 0 eV": 0.42, "0 to 0.3 eV": 0.2, "0 to 1.5 eV": 0.23}, "shares_at_the_fermi_level_percent": {"Pd 4d": 43, "P 3p": 18, "the rest": 40}, "states_at_the_fermi_level_per_eV_per_atom_of_its_element": {"Pd 4d": 0.15, "P 3p": 0.32}}, "structure": {"cell": {"a": 3.907, "c": 6.909}, "sites": [["Mg", "1a", 0, 0, 0], ["Pd", "1c", 0.5, 0.5, 0], ["Pd", "4i", 0, 0.5, 0.2962], ["P", "1d", 0.5, 0.5, 0.5]], "relaxed_in": "r²SCAN", "starting_structure": "a calculated one from the Materials Project"}, "ground_state": {"method": "r²SCAN", "program": "our DFT code", "energy_above_hull_meV_per_atom": 0, "magnetic_order": "none"}, "notes_on_the_results": {"notes": ["Within 1.5 eV of the Fermi level the density of states, per eV and atom and averaged over about 0.1 eV, is highest (2.02) at the lower end of that range. Within 1.5 eV of the Fermi level it is lowest (0.17) at +0.35 eV.", "The rest of the states lies in shells that aren't named, such as most elements' outer s, or in no orbital, as between the atoms. At the Fermi level it is so large that the named shells are a poor description. Most metals' empty p shells aren't projected on, so their neighbours' counts and shares take in part of that weight."]}, "run_times": {"this_property": ["Our DFT code, r²SCAN single point with density of states (7 atoms, 405 k-points, 2,890-point k-mesh for the density of states): 19 s on 4 vCPUs (AMD EPYC)."]}}